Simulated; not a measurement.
{"formula": "NiPd2", "space_group": "Pnma", "property": "magnetic ground state among collinear orders", "method": {"name": "r²SCAN", "program": "dft", "known_error": "On metals of V to Ni other than oxides and halides in our tests, it told rightly whether a magnet has a net moment or is an antiferromagnet in 82 of 96, made strong magnets' net moments 14% too large on average, and gave moments to 13 of 22 that have no magnetic order. Its competing phases and elements may have used any of our builds. Put on one zero, their energies agreed within 0.13 meV per atom in nine of ten, but about one magnetic run in fifty ended in another state."}, "notes": ["The moments are spins alone, and a site's is that within a sphere whose radius is about 0.4 of its atom's shortest bond.", "A label such as Pd1 counts that element's sites, in the structure's order.", "Moments that are too large can reverse the polarisation's sign, as they do in iron.", "In our tests r²SCAN made most magnetic metals' net moments too large, a few by over half. A weak moment can be several times too large, and even a large one may not be real."], "caution": "Some of these results are doubtful; see the notes after them.", "structure": {"cell": {"a": 5.379, "b": 3.871, "c": 7.941}, "sites": [["Ni", "4c", 0.1391, 0.25, 0.0892], ["Pd", "4c", 0.0953, 0.25, 0.7647], ["Pd", "4c", 0.1422, 0.25, 0.4217]], "relaxed_in": "r²SCAN", "starting_structure": "a calculated one from the Alexandria database"}, "values": {"magnetic_order": "ferromagnetic", "kind_of_order_is_decided_in_this_method": true, "net_moment_μB_per_formula_unit": 1.63, "magnetisation_T": 0.46, "site_moments_μB": {"Ni": 1.14, "Pd1": 0.29, "Pd2": 0.3}, "spin_polarisation_at_fermi_level_percent": -63, "list_of_orders": [{"order": "parallel spins", "energy_meV_per_magnetic_atom": 0}, {"order": "spins opposed in none of the Ni–Ni pairs at 2.84 Å and half at 3.70 Å", "energy_meV_per_magnetic_atom": 41}, {"order": "spins opposed in all of the Ni–Ni pairs at 2.84 Å and none at 3.70 Å", "energy_meV_per_magnetic_atom": 50}, {"order": "spins opposed in 1/4 of the Ni–Ni pairs at 2.84 Å and half at 3.70 Å", "energy_meV_per_magnetic_atom": 57}]}, "ground_state": {"method": "r²SCAN", "program": "dft", "energy_above_hull_meV_per_atom": 27}, "notes_on_the_results": {"notes": ["By their coarse meshes of k-points, the list's energies can be several meV off.", "The polarisation is averaged over about 0.1 eV, and is negative since it favours the minority spin.", "Another structure of this formula, one from Alexandria in space group I4/mmm, lies 23 meV per atom below the crystal.", "This is the lowest state found from 14 collinear starts. The list's distances and energies, per Ni, are from rougher runs with fewer k-points, on the structure relaxed from parallel spins. With the two compared states relaxed and with the full k-points, the best other state lies 35 meV per Ni higher. The list leaves out further states, from +63 up."]}}